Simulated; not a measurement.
{"formula": "Y2MnCrO6", "space_group": "P2_1/c", "property": "dielectric response", "method": {"name": "r²SCAN+U (U = 1.7 eV on Mn and 1 eV on Cr) finite displacements for the vibrations and the Born charges, by forces and Berry phases, and HSE06 perturbation theory for the electronic permittivity, at 0 K, in its magnetic order and averaged over that order's domains", "program": "dft", "known_error": "In our tests of this method on magnetic insulators in which HSE06 gave a value, most of them with a U, the electronic permittivity was typically 5% from the measured one (12 crystals, whose mean errors reached 10%), and the static one typically 7% (15, many measured at room temperature, whose mean errors reached 21%)."}, "notes": ["Perturbation theory here doesn't take r²SCAN with spin, so the electronic permittivity is HSE06's, on the same structure.", "The indices and the reflectance, at normal incidence, hold well below the gap and above the vibrations, and the polarisability is by Clausius and Mossotti's relation. A single permittivity is a mean over directions, and the single index and the reflectance follow from the mean electronic permittivity. The principal indices are listed lowest first, and the birefringence is their spread.", "Tensors have x along a and y in the plane of a and b, and a Born tensor is that of the atom at its site's listed position, with a row for each direction of the field. An element's sites are numbered in the structure's order.", "The listed frequencies are harmonic, at Γ and transverse, with each degenerate set given once. Stability away from Γ wasn't calculated.", "The remaining notes are on the crystal's structure and ground state.", "In our tests on oxides, the gap in r²SCAN with a U missed measured ones by 0.5 eV on average, and was about as often too wide as too narrow.", "r²SCAN+U can choose the wrong magnetic order, or give one to a crystal that really has none."], "caution": "Some of these results are doubtful; see the notes after them.", "values": {"static_permittivity": 17.6, "electronic_permittivity": 4.76, "ionic_permittivity": 12.8, "refractive_index": 2.18, "principal_refractive_indices": [2.15, 2.179, 2.216], "birefringence": 0.066, "reflectance_below_the_gap": 0.138, "electronic_polarisability_Å3_per_formula_unit": 14.7, "static_permittivity_tensor": [[18.3, 0, 0.9], [0, 16.2, 0], [0.9, 0, 18.3]], "electronic_permittivity_tensor": [[4.68, 0, -0.11], [0, 4.75, 0], [-0.11, 0, 4.85]], "born_charges_e": [{"site": "Y", "mean": 3.86, "tensor": [[3.95, -0.33, -0.09], [-0.13, 3.9, 0.06], [-0.11, -0.09, 3.73]]}, {"site": "Mn", "mean": 3.53, "tensor": [[3.25, -0.09, 0.02], [0.13, 3.44, 0.16], [-0.46, 0.2, 3.91]]}, {"site": "Cr", "mean": 3.24, "tensor": [[2.98, -0.19, -0.46], [0.24, 3.41, 0.06], [0.36, -0.41, 3.32]]}, {"site": "O1", "mean": -2.39, "tensor": [[-2.03, -0.28, 0.11], [-0.3, -1.75, -0.04], [0.06, -0.01, -3.39]]}, {"site": "O2", "mean": -2.44, "tensor": [[-2.64, 0.39, -0.01], [0.42, -2.67, 0.11], [0.01, 0.12, -2.02]]}, {"site": "O3", "mean": -2.41, "tensor": [[-2.39, -0.55, 0.21], [-0.42, -2.9, 0.27], [0.09, 0.13, -1.93]]}], "infrared_active_frequencies_cm-1": [115, 131, 149, 177, 186, 198, 211, 230, 236, 275, 283, 283, 306, 309, 332, 332, 351, 362, 370, 385, 402, 410, 432, 449, 473, 506, 514, 516, 536, 549, 561, 583, 590], "permittivity_that_each_adds": [0.05, 0.14, 0.19, 2.74, 0.01, 0.74, 1.19, 0.01, 0.53, 0.89, 0.92, 0.02, 0.08, 0.0, 0.39, 0.11, 0.08, 0.1, 0.03, 1.45, 0.75, 0.05, 0.39, 0.72, 0.24, 0.1, 0.06, 0.01, 0.17, 0.0, 0.16, 0.52, 0.0], "other_optical_frequencies_cm-1": [146, 151, 168, 184, 194, 215, 262, 272, 297, 313, 342, 343, 354, 379, 417, 422, 474, 497, 499, 535, 550, 626, 668, 672], "highest_polar_longitudinal_frequency_cm-1": 738}, "structure": {"cell": {"a": 5.291, "b": 5.679, "c": 9.047, "beta": 125.21}, "sites": [["Y", "4e", 0.2696, 0.0741, 0.7506], ["Mn", "2a", 0, 0, 0], ["Cr", "2d", 0.5, 0, 0.5], ["O", "4e", 0.1359, 0.0373, 0.2445], ["O", "4e", 0.2534, 0.6838, 0.0568], ["O", "4e", 0.3649, 0.1953, 0.0524]], "relaxed_in": "r²SCAN+U (U = 1.7 eV on Mn and 1 eV on Cr)", "starting_structure": "a calculated one from the Materials Project"}, "ground_state": {"method": "r²SCAN+U", "program": "dft", "energy_above_hull_meV_per_atom": 26, "magnetic_order": "antiferromagnetic"}, "notes_on_the_results": {"notes": ["Of the 12.8 that the ions add to the mean permittivity, 2.74 comes from the vibration at 177 cm⁻¹ (kinetic energy 44% O and 40% Y), 1.45 from that at 385 cm⁻¹ (60% O and 32% Cr) and 1.19 from that at 211 cm⁻¹ (38% Y, 23% Cr, 20% O and 19% Mn). The lowest vibration that adds 0.1 or more is at 131 cm⁻¹ (68% Y and 17% Mn), and adds 0.14. The polar vibrations' mean frequency, weighted by what each adds and taken over inverse squares, is 244 cm⁻¹.", "The lowest optical vibration's kinetic energy is 75% Y and 14% O, and the highest one's 98% O.", "Where the gap without exact exchange is narrow or closed, as it is here, HSE06's electronic permittivity can be far off.", "The structure's symmetry forbids piezoelectricity.", "For comparison, the crystal was relaxed again and calculated wholly in PBEsol, with a U of 2.8 eV on Cr and 3.9 eV on Mn. Its volume there is 1.1% smaller. That gives a mean electronic permittivity of 6.00 and a static one of 18.9, with the lowest vibration at 112 cm⁻¹. That relaxation, and any run in PBEsol with phonons or Berry phases, count in this record's times, but not in its values.", "The remaining notes are on the crystal's structure and ground state.", "Another structure of this formula, one from the Materials Project in space group P2_1/c too but with its atoms arranged differently, lies 17 meV per atom below the crystal."]}, "run_times": {"this_property": ["r²SCAN+U finite-difference Γ-point phonons with their ground state (40 atoms, 60 k-points, spin-polarised): 2.9 h on 16 vCPUs (AMD EPYC).", "r²SCAN+U single point with Berry-phase polarisation, 61 runs (40 atoms, 100 k-points, spin-polarised): 5.9 to 10 min each on 16 vCPUs (AMD EPYC), summing to 8.9 h.", "HSE06 single point (40 atoms, 16 k-points, spin-polarised): 17 min on 16 vCPUs (AMD EPYC).", "HSE06 DFPT permittivity and Born charges with their ground state (40 atoms, 16 k-points, spin-polarised): 90 min on 32 vCPUs (AMD EPYC).", "PBEsol+U single point, 3 runs (40 atoms, spin-polarised): from 19 s (3×3×3 k-mesh) to 46 s (100 k-points) on 16 vCPUs (AMD EPYC), summing to 91 s.", "PBEsol+U search for the lowest filling of the orbitals (40 atoms, 9 k-points, spin-polarised, light settings): 25 s on 4 vCPUs (AMD EPYC).", "PBEsol+U relaxation (40 atoms, 3×3×3 k-mesh, spin-polarised, 6 steps): 35 s on 16 vCPUs (AMD EPYC).", "PBEsol+U single point with band energies, 3 runs (40 atoms, 100 k-points, spin-polarised): from 98 s (bands at 27 k-points) to 2.2 min (bands at 68 k-points) on 16 vCPUs (AMD EPYC), summing to 5.6 min.", "PBEsol+U DFPT Γ-point phonons, permittivity and Born charges with their ground state (40 atoms, 60 k-points, 96-point k-mesh for the field's response in a reduced basis, spin-polarised): 3.2 h on 32 vCPUs (AMD EPYC).", "Together these used 347 vCPU-hours."]}}